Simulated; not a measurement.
{"formula": "CuAu2F8", "space_group": "P-1", "property": "magnetic ground state among collinear orders", "method": {"name": "r²SCAN+rVV10", "program": "dft", "known_error": "On insulators without a U in our tests, it told rightly whether a magnet has a net moment or is an antiferromagnet in 124 of 135, missed measured ordered moments by 0.4 μB on average, and gave an order to 9 of 22 that really have none. Its competing phases and elements may have used any of our builds. Put on one zero, their energies agreed within 0.13 meV per atom in nine of ten, but about one magnetic run in fifty ended in another state."}, "notes": ["The moments are spins alone, and a site's is that within a sphere whose radius is about 0.4 of its atom's shortest bond.", "A label such as F2 counts that element's sites, in the structure's order.", "The values with spin–orbit coupling rest on a further run, with no atom moved and the spins started along c. All the others leave it out.", "Without a U, the gap in r²SCAN+rVV10 of a compound with moments on an open d shell can be several times too narrow."], "caution": "Some of these results are doubtful; see the notes after them.", "structure": {"cell": {"a": 5.362, "b": 5.16, "c": 5.606, "alpha": 84.06, "beta": 71.53, "gamma": 81.27}, "sites": [["Cu", "1a", 0, 0, 0], ["Au", "2i", 0.3525, 0.2544, 0.3249], ["F", "2i", 0.0626, 0.2495, 0.6335], ["F", "2i", 0.1114, 0.2735, 0.1198], ["F", "2i", 0.341, 0.7752, 0.981], ["F", "2i", 0.4089, 0.7532, 0.4833]], "relaxed_in": "r²SCAN+rVV10", "starting_structure": "a calculated one from the Alexandria database"}, "values": {"magnetic_order": "ferromagnetic", "kind_of_order_is_decided_in_this_method": false, "net_moment_μB_per_formula_unit": 1.0, "magnetisation_T": 0.08, "site_moments_μB": {"Cu": 0.76, "F2": 0.06, "F3": 0.04}, "with_spin_orbit": {"sizes_of_spin_moments_μB": {"Cu": 0.76}, "net_spin_moment_μB_per_formula_unit": 1.0}, "without_it_on_the_same_k_points": {"sizes_of_spin_moments_μB": {"Cu": 0.76}, "net_spin_moment_μB_per_formula_unit": 1.0}, "list_of_orders": [{"order": "spins opposed in all of the Cu–Cu pairs at 5.16 Å, none at 5.36 Å and none at 5.61 Å", "energy_meV_per_magnetic_atom": -0.1}, {"order": "parallel spins", "energy_meV_per_magnetic_atom": 0}, {"order": "spins opposed in none of the Cu–Cu pairs at 5.16 Å, all at 5.36 Å and all at 5.61 Å", "energy_meV_per_magnetic_atom": 0.1}, {"order": "spins opposed in all of the Cu–Cu pairs at 5.16 Å, all at 5.36 Å and all at 5.61 Å", "energy_meV_per_magnetic_atom": 0.2}]}, "ground_state": {"method": "r²SCAN+rVV10", "program": "dft", "energy_above_hull_meV_per_atom": 15}, "notes_on_the_results": {"notes": ["By their coarse meshes of k-points, the list's energies can be several meV off.", "The lowest orders that were compared lie within 1 meV per magnetic atom of each other, so in this method the crystal would order only below about 10 K, if at all, unless other pairs of spins couple more strongly.", "The crystal lies 15 meV per atom above another structure of this formula, one built by analogy with a form of AgAu₂F₈, in space group P2_1/c.", "The magnetic order is undecided, since the lowest states are too close to rank with confidence. One of them has opposed spins and no net moment, and the values are for another.", "No state is clearly lower than this one, of those found from 13 collinear starts. The list's distances and energies, per Cu, are from rougher runs with fewer k-points, on the structure relaxed from parallel spins. With the full k-points, and relaxed only where that promised a gain, the best other state lies 0.1 meV per Cu lower. That is so slight that parallel spins are shown by convention. The gap depends on the order: in r²SCAN+rVV10 and on the same k-points, another state, with opposed spins and no net moment, has a gap that is 0.07 eV wider. In the rougher runs, an opposed order at +0.5 meV per Cu has a gap in r²SCAN+rVV10 that is 0.24 eV wider than parallel spins'. The list leaves out further states, from +0.3 up."]}}